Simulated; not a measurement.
{"formula": "La2Ir3ZnSn4", "space_group": "P-4m2", "property": "optical response and colour of a metal", "method": {"name": "r²SCAN", "program": "dft", "known_error": "In our tests on 21 metals, its reflectance near 633 nm missed the measured one by 4 percentage points in the median, but by 19 to 28 in copper, TiN and AuAl₂, and in an earlier test by 38 in VN."}, "notes": ["The spectrum is that of independent particles, without local fields or spin–orbit coupling. The free electrons' damping isn't calculated, but taken as 0.1 eV. The transitions between bands are smeared by 0.1 eV, and their lifetimes, which would smooth peaks and dips, are left out.", "A reflectance is a flat surface's at normal incidence, and the colour is that of its mirror reflection in daylight. They and ε are means over polarisations. The film is free-standing and has that mean ε, and the sunlight is AM1.5G. The sphere is far smaller than the wavelength, and a value for a range is a mean over photon energy. The dip is the lowest clear local minimum from 390 to 750 nm, and its place is only rough.", "r²SCAN misplaces the f levels of La, so the transitions from or to them are unreliable.", "The lowest plasmon is taken as the first energy at which ε₁ rises through zero with an ε₂ under 2, or under 5 if that zero is sharp. The strongest peak of energy loss can lie far higher. Over 8 eV ε₁ often grazes zero, so the plasmon can be many eV wide, and another zero could have counted. Its energy hasn't been tested against measurement."], "structure": {"cell": {"a": 4.538, "c": 10.831}, "sites": [["La", "2g", 0, 0.5, 0.2516], ["Ir", "1a", 0, 0, 0], ["Ir", "2g", 0, 0.5, 0.628], ["Zn", "1b", 0.5, 0.5, 0], ["Sn", "1c", 0.5, 0.5, 0.5], ["Sn", "1d", 0, 0, 0.5], ["Sn", "2g", 0, 0.5, 0.8672]], "relaxed_in": "r²SCAN", "starting_structure": "a calculated one from the Alexandria database"}, "values": {"unscreened_plasma_energy_of_free_electrons_eV": 3.83, "least_unscreened_plasma_energy_over_polarisations_eV": 2.08, "polarisation_of_plasmon_and_onset": "across c", "lowest_plasmon_eV": 14.31, "interband_onset_eV": null, "reflectance_percent": {"450 nm": 39, "550 nm": 48, "633 nm": 50, "650 nm": 51}, "permittivity_at_633_nm": {"ε1": -1.3, "ε2": 14}, "dip_in_reflectance": {"wavelength_nm": 430, "reflectance_percent": 37}, "interband_ε2": {"0.5 eV": 58, "0.75 eV": 41, "1 eV": 27, "1.25 eV": 27, "1.5 eV": 17, "2 eV": 14, "3 eV": 9.6, "5 eV": 9.1}, "plasmonic_quality_−ε1/ε2_at_633_nm": 0.09, "colour_CIELAB": {"L*": 75, "a*": 0, "b*": 9, "C*": 9}, "sunlight_absorbed_by_an_opaque_piece_percent": 44, "daylight_through_a_10_nm_film_percent": 34, "width_of_hyperbolic_range_eV": 0.0, "absorption_of_a_small_sphere_in_water_um2_per_um3": {"400 to 700 nm": 20, "700 to 1350 nm": 6.8}, "mean_interband_ε2_from_800_to_2500_nm": 32}, "ground_state": {"method": "r²SCAN", "program": "dft", "energy_above_hull_meV_per_atom": 59, "magnetic_order": "none"}, "notes_on_the_results": {"notes": ["The free electrons' plasma energy is 3.83 eV (4.5 across c and 2.1 along c). The plasmon is given for light polarised across c, where the crystal conducts best. That polarisation's ε₁ first rises through zero at 2.76 eV, but with an ε₂ of 9.0 that is too damped to count as a plasmon. The lowest zero that is sharp, or has little loss, is the plasmon at 14.31 eV.", "Up to 8 eV, the mean ε₂ of the transitions between bands has a local peak of 8.5 at 6.3 eV. For light polarised across c, the ε₂ of the transitions between bands is already over 1 at 0.3 eV, the lowest energy that is looked at, so no onset is given. A clear window, in which it stays under 1 just above the plasmon, is looked for only where the plasmon lies under 5 eV.", "The absorption of a small sphere of it in water has no strong, clear peak between 0.5 and 5 eV, but rises to 51 μm² per μm³ by 5 eV. The sphere's plasmon needs ε₁ near −3.5 and a small ε₂.", "From 4.27 eV to 4.77 eV, ε₁ is negative for one polarisation and positive for another, and that is the widest of several such stretches. But to count as hyperbolic it has to be larger in size than ε₂ in both, and no such range is 0.05 eV wide. Within that stretch it comes nearest at 4.36 eV, where ε is 1.2 + 10i across c and −1.2 + 11i along c."]}, "run_times": {"this_property": ["r²SCAN single point with independent-particle optics (10 atoms, 256 k-points, 128-point k-mesh for the optics, 177 bands, k·p interpolation between the k-points): 5.7 min on 4 vCPUs (Intel Xeon)."]}}